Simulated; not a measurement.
{"property": "formation energy and charge levels of a defect in a 2D semiconductor or insulator", "host": "monolayer MoS₂ (2H)", "formula": "MoS2", "defect": "an interstitial of Ti inside the layer", "symbol": "Ti_i", "series": ["Interstitials in monolayer MoS₂, with what is put in changing", "Monolayers with Ti as an interstitial, with the host changing", "Ti_i in monolayer MoS₂, with the biaxial strain changing"], "method": "Plane-wave PAW DFT in our DFT code, on a free-standing monolayer that repeats only in its plane, with no symmetry and no vibrations. r²SCAN+rVV10 made 111 rough relaxations in a cell of 48 sites at one k-point, from different sites, remade bonds, random moves and net spins, and from the lowest neutral shapes among 120 relaxations in the learned potential PET-MAD and in another. r²SCAN+rVV10 relaxed the lowest few at each charge in the main cell of 108 sites at Γ, and HSE06, which has no dispersion here, relaxed the lowest few of those, and each charge's shape at the next. r²SCAN+rVV10 also tried HSE06's lowest. rev-vdW-DF2 relaxed only r²SCAN+rVV10's lowest, or failing that HSE06's. Each of these three functionals has its own lattice, which is held. Forces were brought under 0.025 eV/Å. The charges from −2 to +2 were tried. The screened hybrid is a single point on HSE06's structure. It is r²SCAN with a share of exact exchange that follows the sheet's calculated screening, from 6% at short range to 100% at long range. Spin–orbit coupling is only in the values that name it, which are single points with any moment along the normal. Each listed charge's lowest state in the main cell was tested by our DFT code's search for lower electronic states. A charged cell is corrected to a lone defect by our own form of the dielectric-slab correction (after Komsa and others, Phys. Rev. X 4, 031044), with r²SCAN+rVV10's static polarisabilities and the far atoms' potentials.", "lab_check_and_known_error": "This kind missed its lab check for levels, sites and ionisation energies, and passed it for the type of doping. The levels were measured by tunnelling in Mo and W dichalcogenides on substrates, while these sheets are free, and are themselves uncertain by 0.1 to 0.35 eV. With spin–orbit shifts added, HSE06's one-electron levels missed 21 measured depths by 0.30 eV on average (14% of the gap, against a mark of 10%), mostly by being shallower, and ordered 87% of clearly different pairs rightly. Its charge transition levels missed 12 by 0.29 eV (15%), the screened hybrid's by 0.27 (14%), and both ordered only 55% rightly. HSE06 had the measured type of doping in 24 of 26 cases, and the site, shape or spin in 10 of 14, some of them measured on thicker crystals, and two hosts' ionisation energies missed by 3% on average. Before doubtful measurements were set aside those were 25 of 29, 10 of 15 and, for three hosts, 6%. No formation energy was checked against a measurement. In r²SCAN+rVV10, and mostly in Mo and W dichalcogenides, a cell about twice as large moved formation energies and levels by 0.02 eV on average (under 1% of the mean energy or gap), though a shallow carrier's can move by 0.2. In that functional VASP repeated 49 formation energies to 0.02 eV on average (0.7% of their mean size), and 99 levels to under 0.01 eV (0.3% of the gap). In 59 cases from across this kind, a search with three times the starts found an HSE06 state that was over 0.1 eV lower (4% of a typical gap) at 10 of 195 charges, by up to 0.85 eV, though at none in a Mo or W dichalcogenide.", "definitions": "A defect counts as named while its guests stay near their sites and no other atom leaves its own by most of a bond. Other defects of the same atoms, such as swaps, weren't searched in full. Charge transition levels are thermodynamic, between the lowest shapes and spins found at each charge, and include the weakly screened energy of charging a sheet in vacuum. Of the band gaps, only the screened hybrid's and G₀W₀'s have that energy too, so a level just beyond another method's edge (a negative depth) can be inside a free sheet's gap. The screened hybrid's depths can be a few tenths of an eV too large, as its gap is mostly wider than G₀W₀'s and lacks spin–orbit coupling. A substrate or a dielectric would narrow the gap, and make donors and acceptors shallower. A carrier spreads over the cell if its mean weight on the outer half of the atoms is over 60% of that on all. A charge that is only such a carrier isn't counted, and a method that doesn't hold a charge has no value for its levels. A defect that is positive at mid-gap acts as a donor, and one that is negative as an acceptor, while a neutral one may still be a deep trap. There two charges are given where a level lies within 0.1 eV, and a neutral defect's spread carrier counts as given up. The screening length is 2π times the in-plane polarisability. One-electron levels are Kohn–Sham eigenvalues above that method's valence band, aligned by the far atoms with no charge correction. They're among the ten bands on either side of the last filled one, less those that spread over the cell. Without spin or spin–orbit coupling each holds two electrons. HSE06's solid reservoirs have r²SCAN+rVV10's cells, which are scaled to its own minimum unless they hold layers, chains or molecules. In a limit that is rich in one of the host's elements, the monolayer sets the other's, and no further compound is considered. A method in which the monolayer is unstable against its elements has no such limits. Heights count from the bent sheet, and nearest atoms are in Å from the defect's middle, with z along the normal. Moments are Hirshfeld's. A small v is a vacancy.", "notes": ["In HSE06 and r²SCAN+rVV10 neutral Ti_i is metastable, since the same atoms are lower as another defect, which is described at the end. No barrier between them was calculated, and no other neutral value is of that form.", "In HSE06 the level to the charge +2 lies well inside the valence band, and isn't listed."], "host_values": {"lattice_constants_Å": {"HSE06": [3.15], "r²SCAN+rVV10": [3.172], "rev-vdW-DF2": [3.17]}, "bonds_in_HSE06_Å": {"Mo–S": [2.39]}, "band_gap_eV": {"HSE06": 2.22, "screened hybrid": 2.75, "r²SCAN+rVV10": 1.77, "rev-vdW-DF2": 1.73, "r²SCAN+rVV10 with spin–orbit coupling": 1.73, "G₀W₀ from r²SCAN, on HSE06's structure": 2.49}, "valence_band_from_the_vacuum_eV": {"HSE06": -6.38, "screened hybrid": -6.66, "r²SCAN+rVV10": -6.16, "rev-vdW-DF2": -6.16, "r²SCAN+rVV10 with spin–orbit coupling": -6.12}, "static_screening_length_in_r²SCAN+rVV10_Å": 42.2, "formation_energy_eV_per_formula_unit": {"HSE06": -2.92, "r²SCAN+rVV10": -2.78, "rev-vdW-DF2": -2.68}}, "formation_energy_when_neutral_eV": {"caution": "Some of these results are doubtful; see the notes after them.", "from hcp Ti": {"HSE06": 3.43, "r²SCAN+rVV10": 3.39, "rev-vdW-DF2": 3.58}, "notes_on_the_results": {"caution": ["At the charge 0 the same atoms were 1.7 eV lower as another defect, in HSE06, which isn't counted."]}}, "energy_released_as_the_free_neutral_atom_joins_the_sheet_eV": {"HSE06": 0.66, "r²SCAN+rVV10": 1.49, "rev-vdW-DF2": 1.82}, "charge_with_the_Fermi_level_at_mid_gap": {"HSE06": "0", "screened hybrid": "0", "r²SCAN+rVV10": "0", "rev-vdW-DF2": "0"}, "charges_stable_within_the_gap": {"HSE06": [1, 0, -1], "screened hybrid": [1, 0, -1]}, "charge_transition_levels": [{"transition": "(+1/0)", "caution": "Some of these results are doubtful; see the notes after them.", "from_the_vacuum_eV": {"HSE06": -5.87, "screened hybrid": -5.85, "r²SCAN+rVV10": -5.82, "rev-vdW-DF2": -5.9, "r²SCAN+rVV10 with spin–orbit coupling": -5.82}, "above_the_valence_band_eV": {"HSE06": 0.51, "screened hybrid": 0.81, "r²SCAN+rVV10": 0.34, "rev-vdW-DF2": 0.26, "r²SCAN+rVV10 with spin–orbit coupling": 0.31}, "below_the_conduction_band_eV": {"HSE06": 1.71, "screened hybrid": 1.95, "r²SCAN+rVV10": 1.42, "rev-vdW-DF2": 1.47, "r²SCAN+rVV10 with spin–orbit coupling": 1.42}, "notes_on_the_results": {"caution": ["At the charge +1 the same atoms were 1.7 eV lower as another defect, in r²SCAN+rVV10's rough search, which isn't counted. At the charge 0 the same atoms were 1.7 eV lower as another defect, in HSE06, which isn't counted."]}}, {"transition": "(0/-1)", "caution": "Some of these results are doubtful; see the notes after them.", "from_the_vacuum_eV": {"HSE06": -4.66, "screened hybrid": -4.67, "r²SCAN+rVV10": -4.72, "rev-vdW-DF2": -4.89, "r²SCAN+rVV10 with spin–orbit coupling": -4.72}, "above_the_valence_band_eV": {"HSE06": 1.72, "screened hybrid": 1.99, "r²SCAN+rVV10": 1.44, "rev-vdW-DF2": 1.27, "r²SCAN+rVV10 with spin–orbit coupling": 1.4}, "below_the_conduction_band_eV": {"HSE06": 0.51, "screened hybrid": 0.77, "r²SCAN+rVV10": 0.33, "rev-vdW-DF2": 0.46, "r²SCAN+rVV10 with spin–orbit coupling": 0.33}, "notes_on_the_results": {"caution": ["At the charge 0 the same atoms were 1.7 eV lower as another defect, in HSE06, which isn't counted."]}}, {"transition": "(-1/-2)", "from_the_vacuum_eV": {"HSE06": -3.77, "screened hybrid": -3.79, "r²SCAN+rVV10": -3.86, "rev-vdW-DF2": -3.99, "r²SCAN+rVV10 with spin–orbit coupling": -3.86}, "above_the_valence_band_eV": {"HSE06": 2.61, "screened hybrid": 2.87, "r²SCAN+rVV10": 2.3, "rev-vdW-DF2": 2.17, "r²SCAN+rVV10 with spin–orbit coupling": 2.27}, "below_the_conduction_band_eV": {"HSE06": -0.38, "screened hybrid": -0.12, "r²SCAN+rVV10": -0.54, "rev-vdW-DF2": -0.45, "r²SCAN+rVV10 with spin–orbit coupling": -0.54}}], "agreement_of_the_methods": "HSE06, r²SCAN+rVV10 and rev-vdW-DF2 agree on the sign of the formation energy from the elements, and span 0.19 eV, or 5% of the largest. HSE06, screened hybrid, r²SCAN+rVV10 and rev-vdW-DF2 agree on its charge at mid-gap. From the vacuum, the 4 functionals' (+1/0) levels span 0.08 eV, or 4% of HSE06's gap. From the vacuum, the 4 functionals' (0/-1) levels span 0.23 eV, or 10% of HSE06's gap. From the vacuum, the 4 functionals' (-1/-2) levels span 0.22 eV, or 10% of HSE06's gap.", "states": [{"charge": 1, "method": "HSE06", "net_spin_μB": 3, "structure": "One Mo lies 1.13 Å along the normal from a site of Mo, with 3 S at 2.25 Å, 1 Ti at 2.42 Å and 6 Mo at 3.41 Å. From it, that site's other neighbours are 3 S at 3.63 Å. One Ti lies 1.29 Å along the normal from a site of Mo, with 3 S at 2.25 Å and 7 Mo at 2.42 and 3.47 (×6) Å.", "largest_moments_μB": ["Mo 1.29", "Mo 0.22", "Mo 0.22", "Mo 0.22", "Mo 0.22", "Mo 0.22", "Mo 0.22"], "Bader_charges_e": ["Mo +0.80", "Ti +1.56"], "one_electron_levels_in_the_gap_eV": {"HSE06": ["0.12 (×2): up, filled, 72% on Mo, 27% on S", "0.35: up, filled, 59% on Mo, 38% on S", "1.07: down, empty, 58% on Mo, 37% on S, 5% on Ti", "1.55 (×2): down, empty, 58% on Mo, 25% on S, 17% on Ti"], "r²SCAN+rVV10 with spin–orbit coupling": ["0.09: filled", "0.15: filled", "0.32: filled", "0.70: empty", "0.97 (×2): empty", "1.64 (×3): empty"]}, "charge_correction_eV": 0.8, "nearest_atoms": ["Mo 0.00 0.00 -1.11", "Ti 0.00 0.00 1.31", "S 0.00 2.17 -1.71", "S 1.88 -1.09 -1.71", "S -1.88 -1.09 -1.71", "S 0.00 2.20 1.77", "S 1.91 -1.10 1.77", "S -1.91 -1.10 1.77", "Mo -1.59 2.79 0.02", "Mo 1.62 -2.77 0.02", "Mo 3.21 -0.02 0.02", "Mo 1.59 2.79 0.02", "Mo -3.21 -0.02 0.02", "Mo -1.63 -2.77 0.02", "S 3.17 1.83 1.54", "S -3.17 1.83 1.54", "S 0.00 -3.66 1.54", "S 3.16 1.83 -1.52", "S 0.00 -3.65 -1.52", "S -3.16 1.83 -1.52"], "next_states_found": [{"higher_by_eV": {"HSE06": 0.09}, "net_spin_μB": 1, "structure": "One Mo lies 1.11 Å along the normal from a site of Mo, with 3 S at 2.25 Å, 1 Ti at 2.41 Å and 6 Mo at 3.40 Å. From it, that site's other neighbours are 3 S at 3.61 Å. One Ti lies 1.30 Å along the normal from a site of Mo, with 3 S at 2.25 Å and 7 Mo at 2.41 and 3.47 (×6) Å."}]}, {"charge": 0, "method": "HSE06", "net_spin_μB": 2, "structure": "One Ti lies 1.45 Å from the sheet's middle plane, in line with a site of Mo along the normal, with 3 S at 2.25 Å and 7 Mo at 2.39 and 3.48 (×6) Å. Of the host's atoms, these have drawn apart: Mo–S from 2.39 to 3.58 Å (×3).", "largest_moments_μB": ["Mo 1.24", "Mo 0.08", "Mo 0.08", "Mo 0.08", "Mo 0.08", "Mo 0.08", "Mo 0.08"], "Bader_charges_e": ["Ti +1.56"], "one_electron_levels_in_the_gap_eV": {"HSE06": ["0.32 (×2): up, filled, 70% on Mo, 27% on S", "0.57: up, filled, 59% on Mo, 39% on S", "0.66: down, filled, 58% on Mo, 38% on S", "1.71 (×2): down, empty, 58% on Mo, 27% on S, 16% on Ti"], "r²SCAN+rVV10 with spin–orbit coupling": ["0.30: filled", "0.36: filled", "0.55: filled", "0.63: filled", "1.13 (×2): empty"]}, "nearest_atoms": ["Ti 0.00 0.00 1.40", "S 0.00 2.21 1.83", "S 1.92 -1.11 1.83", "S -1.92 -1.11 1.82", "Mo 0.00 0.00 -0.99", "Mo 3.20 -0.01 0.03", "Mo 1.61 -2.77 0.03", "Mo 1.59 2.78 0.03", "Mo -1.59 2.78 0.03", "Mo -3.21 -0.01 0.03", "Mo -1.61 -2.77 0.03", "S 3.17 1.83 1.55", "S 0.00 -3.66 1.55", "S -3.17 1.83 1.55"], "next_states_found": [{"higher_by_eV": {"HSE06": 0.31}, "net_spin_μB": 0, "structure": "One Mo lies 1.50 Å along the normal and 0.49 Å sideways from a site of Mo, with 4 S at 2.25 (×2), 2.28 and 3.07 Å, 1 Ti at 2.31 Å and 4 Mo at 3.12 (×2) and 3.59 (×2) Å. From it, that site's other neighbours are 3 S at 3.70 (×2) and 4.20 Å. One Ti lies 0.74 Å along the normal from a site of Mo, with 4 S at 2.28 (×2), 2.31 and 2.77 Å and 7 Mo at 2.31, 3.25 (×2) and 3.31 (×4) Å."}]}, {"charge": -1, "method": "HSE06", "net_spin_μB": 1, "structure": "One Mo lies 1.06 Å along the normal and 0.08 Å sideways from a site of Mo, with 3 S at 2.26 Å, 1 Ti at 2.28 Å and 6 Mo at 3.32 (×2), 3.40 (×2) and 3.42 (×2) Å. From it, that site's other neighbours are 3 S at 3.57 and 3.62 (×2) Å. One Ti lies 1.22 Å along the normal and 0.10 Å sideways from a site of Mo, with 3 S at 2.27 Å and 7 Mo at 2.28, 3.35 (×2), 3.46 (×2) and 3.50 (×2) Å.", "largest_moments_μB": ["Mo 0.66", "Mo 0.14", "Mo 0.14"], "Bader_charges_e": ["Mo +0.74", "Ti +1.50"], "one_electron_levels_in_the_gap_eV": {"HSE06": ["0.61: up, filled, 69% on Mo, 26% on S, 5% on Ti", "0.78: up, filled, 66% on Mo, 26% on S, 8% on Ti", "0.81: up, filled, 58% on Mo, 39% on S", "0.09: down, filled, 55% on Mo, 28% on Ti, 16% on S", "0.83: down, filled, 57% on Mo, 39% on S", "0.97: down, filled, 62% on Mo, 26% on S, 12% on Ti", "1.86: down, empty, 60% on Mo, 26% on S, 14% on Ti"], "r²SCAN+rVV10 with spin–orbit coupling": ["0.12: filled", "0.25: filled", "0.60: filled", "0.75: filled", "0.79 (×2): filled", "0.92: filled", "1.28: empty"]}, "charge_correction_eV": 0.76, "nearest_atoms": ["Mo -0.01 -0.01 -1.04", "Ti 0.01 0.01 1.24", "S -0.10 2.14 -1.73", "S 1.80 -1.16 -1.74", "S -1.88 -1.08 -1.71", "S -0.11 2.20 1.83", "S 1.85 -1.19 1.83", "S -1.91 -1.10 1.78", "Mo -1.67 -2.80 0.02", "Mo -3.27 -0.04 0.02", "Mo 1.45 2.78 0.02", "Mo 3.13 -0.14 0.02", "Mo -1.69 2.76 0.03", "Mo 1.55 -2.84 0.03", "S 3.03 1.75 1.53", "S 3.03 1.75 -1.48"]}, {"charge": -2, "method": "HSE06", "net_spin_μB": 0, "structure": "One Mo lies 1.04 Å along the normal from a site of Mo, with 1 Ti at 2.20 Å, 3 S at 2.26 Å and 6 Mo at 3.38 Å. From it, that site's other neighbours are 3 S at 3.59 Å. One Ti lies 1.15 Å along the normal from a site of Mo, with 7 Mo at 2.20 and 3.42 (×6) Å and 3 S at 2.29 Å.", "Bader_charges_e": ["Mo +0.66", "Ti +1.42"], "one_electron_levels_in_the_gap_eV": {"HSE06": ["0.60: filled, 55% on Mo, 34% on Ti, 11% on S", "1.01: filled, 57% on Mo, 40% on S", "1.14 (×2): filled, 64% on Mo, 25% on S, 11% on Ti"], "r²SCAN+rVV10 with spin–orbit coupling": ["0.70 (×2): filled", "0.97 (×2): filled", "1.06 (×4): filled"]}, "charge_correction_eV": 3.08, "nearest_atoms": ["Mo 0.00 0.00 -1.02", "Ti 0.00 0.00 1.18", "S 0.00 2.15 -1.72", "S 1.86 -1.08 -1.72", "S -1.87 -1.08 -1.72", "S 0.00 2.20 1.81", "S 1.91 -1.10 1.81", "S -1.91 -1.10 1.81", "Mo -3.22 -0.05 0.02", "Mo -1.65 -2.76 0.02", "Mo -1.56 2.81 0.02", "Mo 1.65 -2.76 0.02", "Mo 3.21 -0.05 0.02", "Mo 1.56 2.81 0.02", "S 3.14 1.81 1.53", "S -3.14 1.81 1.53", "S 0.00 -3.62 1.54", "S 3.13 1.81 -1.49", "S -3.14 1.81 -1.49", "S 0.00 -3.62 -1.49"]}], "lowest_neutral_shapes_of_the_search": [{"method": "r²SCAN+rVV10, roughly, in the small cell", "above_the_lowest_eV": 0.0, "net_spin_μB": 2, "structure": "One Mo lies 1.10 Å along the normal from a site of Mo, with 3 S at 2.25 Å, 1 Ti at 2.38 Å and 6 Mo at 3.39 Å. From it, that site's other neighbours are 3 S at 3.64 Å. One Ti lies 1.28 Å along the normal from a site of Mo, with 3 S at 2.26 Å and 7 Mo at 2.38 and 3.45 (×6) Å."}, {"method": "r²SCAN+rVV10, roughly, in the small cell", "above_the_lowest_eV": 0.22, "net_spin_μB": 0, "structure": "One Mo lies 1.45 Å along the normal and 0.44 Å sideways from a site of Mo, with 3 S at 2.24 (×2) and 2.26 Å, 1 Ti at 2.33 Å and 4 Mo at 3.16 (×2) and 3.55 (×2) Å. From it, that site's other neighbours are 3 S at 3.71 (×2) and 4.14 Å. One Ti lies 0.83 Å along the normal from a site of Mo, with 4 S at 2.28 (×2), 2.31 and 2.89 Å and 7 Mo at 2.33, 3.30 (×2), 3.33 (×2) and 3.34 (×2) Å."}, {"method": "r²SCAN+rVV10, roughly, in the small cell", "above_the_lowest_eV": 0.57, "net_spin_μB": 0, "structure": "One Mo lies 0.55 Å along the normal and 0.88 Å sideways from a site of Mo, with 6 S at 2.29 (×2), 2.49, 2.62 (×2) and 2.98 Å, 1 Ti at 2.39 Å and 4 Mo at 2.67 (×2) and 3.40 (×2) Å. One S lies 0.60 Å outwards and 0.76 Å sideways from a site of S, with 1 Ti at 2.21 Å and 2 Mo at 2.56 Å. One Ti lies 0.31 Å inwards and 1.23 Å sideways from a site of S, with 4 S at 2.21, 2.33 (×2) and 2.45 Å and 5 Mo at 2.39, 2.92, 2.94, 3.51 and 3.53 Å. Those two sites are 2.41 Å apart. The sheet bends by 0.2 Å across the cell."}, {"method": "r²SCAN+rVV10, roughly, in the small cell", "above_the_lowest_eV": 0.87, "net_spin_μB": 2, "structure": "One Mo lies 0.95 Å along the normal and 0.86 Å sideways from a site of Mo, with 5 S at 2.27, 2.29, 2.41, 2.60 and 2.77 Å, 1 Ti at 2.48 Å and 4 Mo at 2.74, 2.78, 3.45 and 3.59 Å. From it, that site's other neighbours are 2 S at 3.43 and 4.43 Å. One Ti lies 1.07 Å along the normal and 0.57 Å sideways from a site of Mo, with 4 S at 2.24, 2.26, 2.34 and 2.49 Å and 5 Mo at 2.48, 2.82, 3.06, 3.29 and 3.63 Å. The sheet bends by 0.2 Å across the cell."}], "the_same_neutral_atoms_as_another_defect": {"lower_by_eV": {"HSE06": 1.66, "r²SCAN+rVV10": 1.58}, "method": "HSE06", "net_spin_μB": 0, "structure": "One S lies 1.45 Å outwards and 0.93 Å sideways from a site of S, with 1 Ti at 2.11 Å and 1 Mo at 2.92 Å. From it, that site's other neighbours are 2 Mo at 3.97 Å. One Ti lies 0.47 Å outwards and 0.92 Å sideways from a site of S, with 3 S at 2.11 and 2.45 (×2) Å and 4 Mo at 2.64 (×2), 3.23 and 3.42 Å."}, "run_times": ["r²SCAN+rVV10 single point in our DFT code (48 atoms): 16 s on 4 vCPUs (AMD EPYC).", "r²SCAN+rVV10 rough relaxations of the search, up to eight in turn, in our DFT code, 19 runs (49 atoms): 73 to 4,187 s each on 4 vCPUs (AMD EPYC).", "relaxations with a learned potential, and not DFT (49 atoms): 4 s on one shared H100.", "relaxations with the learned potential PET-MAD, and not DFT (49 atoms): 149 s on 16 vCPUs (AMD EPYC).", "r²SCAN+rVV10 single point in our DFT code, 7 runs (108 to 109 atoms): 25 to 94 s each on 16 vCPUs (AMD EPYC).", "r²SCAN+rVV10 relaxation in our DFT code, 10 runs (109 atoms): 57 to 166 s each on 16 vCPUs (AMD EPYC, Intel Xeon).", "HSE06 single point in our DFT code (108 atoms): 13 s on one H200.", "HSE06 relaxation in our DFT code, 5 runs (109 atoms): 12 to 19 s each on one H200.", "HSE06 relaxation in our DFT code, 6 runs (109 atoms): 138 to 408 s each on 16 vCPUs (AMD EPYC).", "r²SCAN+rVV10 search for a lower electronic state in our DFT code, 8 runs (109 atoms): 192 to 485 s each on 16 vCPUs (AMD EPYC, Intel Xeon, Intel Xeon 6975P-C).", "HSE06 search for a lower electronic state in our DFT code, 6 runs (109 atoms): 30 to 61 s each on one H200.", "HSE06 search for a lower electronic state in our DFT code (109 atoms): 44 s on one H100.", "screened hybrid single point in our DFT code (108 atoms): 22 s on one H200.", "screened hybrid single point with a search for a lower electronic state in our DFT code, 5 runs (109 atoms): 39 to 91 s each on one H200.", "rev-vdW-DF2 single point in our DFT code (108 atoms): 21 s on 16 vCPUs (AMD EPYC).", "rev-vdW-DF2 relaxation with a search for a lower electronic state in our DFT code, 5 runs (109 atoms): 82 to 247 s each on 16 vCPUs (AMD EPYC, Intel Xeon).", "r²SCAN+rVV10 spin–orbit single point in our DFT code (108 atoms): 10 s on one H200.", "r²SCAN+rVV10 spin–orbit single point with a search for a lower electronic state in our DFT code (109 atoms): 31 s on one H100.", "r²SCAN+rVV10 spin–orbit single point with a search for a lower electronic state in our DFT code, 4 runs (109 atoms): 19 to 32 s each on one H200."]}